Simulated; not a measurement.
{"formula": "Sr4Nb2O9", "space_group": "P6_3/m", "property": "point defect", "of": {"defect": "Yb on Sr's site", "site_is_one_of": [["Sr", "2a", 0, 0, 0.25], ["Sr", "2b", 0, 0, 0], ["Sr", "4f", "1/3", "2/3", 0.1389]]}, "method": {"name": "r²SCAN supercell at one k-point, searched from several starting structures in PBEsol, corrected for its size, and set against HSE06's band edges", "program": "VASP 6.6.1, with our DFT code for the band edges and the permittivity, and pydefect 0.10.1 for the correction", "known_error": "Levels of a 4f shell weren't checked against measurement, but in r²SCAN Eu's lay 1.1 and 2.9 eV nearer the valence band, in two crystals, than an empirical model of spectra puts them; formation energies were 0.5 eV off for Schottky and Frenkel pairs, nearly all in halides, and a like calculation of neutral oxygen vacancies was 0.8 eV off."}, "notes": ["An electron that might trap itself beside it wasn't sought. Only the nearest neighbours are listed, so longer bonds may be left out.", "The remaining notes are on the crystal's structure and ground state.", "In a wide-gap oxide of Ti, V, Nb, Ta, Mo or W, the gap in r²SCAN is typically 0 to 15% below the measured edge of absorption, by our tests."], "caution": "Some of these results are doubtful; see the notes after them.", "values": {"stable_charges": null, "transition_levels": null, "formation_energy_with_fermi_level_at_valence_band_top_eV": null, "formation_energy_with_fermi_level_in_mid_gap_eV": null}, "structure": {"cell": {"a": 5.883, "c": 15.692}, "sites": [["Sr", "2a", 0, 0, 0.25], ["Sr", "2b", 0, 0, 0], ["Sr", "4f", "1/3", "2/3", 0.1389], ["Nb", "4f", "1/3", "2/3", 0.6542], ["O", "6h", 0.448, 0.0374, 0.25], ["O", "12i", 0.0826, 0.3501, 0.6032]], "relaxed_in": "r²SCAN", "starting_structure": "a calculated one from the Materials Project"}, "ground_state": {"method": "r²SCAN", "program": "our DFT code", "energy_above_hull_meV_per_atom": 0, "magnetic_order": "none"}, "notes_on_the_results": {"notes": ["Charges from +2 to −2 were calculated, in a supercell of 90 atoms whose images lie 10.2 Å apart. There, at one mean-value k-point, away from Γ, VASP relaxed 16 defect structures with PBEsol, and then, with r²SCAN, the best at each charge that the defect held. A relaxation stops, often at its first step in the second functional, once it is predicted to gain under 4 meV more in the first or 8 meV in the second, and that gain is counted. One that runs out of steps may have up to 50 meV left. The size correction (after Kumagai and Oba) uses a static permittivity of 16.5 to 19.6 by axis. Of the five sites that Sr has, only three were calculated.", "The band edges are HSE06's, by our DFT code, 5.4 eV apart. Aligned by the mean electrostatic potential, HSE06's valence-band top lies 0.75 eV below r²SCAN's, and its conduction-band bottom 0.36 eV above r²SCAN's, whose gap is 4.30 eV with the supercell's settings. Unless it is said below, a deep level stays put while those edges move, so its depth changes by that edge's shift.", "The defect's levels aren't settled, since at a charge of +2, +1, 0, −1 and −2 a run didn't finish or didn't settle.", "The study goes on without counting those runs of the defect, so none of the numbers below is settled. That leaves no calculated state at a charge of +2, +1, −1 and −2, though one there may be stable. It may lie far lower, so any formation energy below may be far too high, and any charge beyond those that were calculated is a guess. The states that are counted give no level in the gap.", "At a charge of 0, it has 6 O at 2.39 to 2.42 Å, where Sr had 9 O at 2.53 to 2.96 Å, and lies 0.5 Å off the site.", "Formation energy, not settled: 0.92 eV with the Fermi level in mid-gap (0.92 eV at the valence-band top and 0.92 eV at the conduction-band bottom), under the conditions of growth that favour the defect most, with chemical potentials, counted from the elements at 0 K, of −2.12 eV for Yb and −1.42 eV for Sr, in equilibrium with solid SrNbO₃ from the Materials Project and solid Sr₂YbNbO₆ from the Materials Project.", "At a charge of +2, +1, 0, −1 and −2 at least one starting structure didn't settle, or rearranged the whole cell, and is left out. It didn't settle on every site, so a lower one may have been missed. Where Yb has a partly filled d or f shell, its levels are less sure, since r²SCAN misplaces such a shell. Spin–orbit coupling is left out, though it is strong in the f shell of Yb. Not every starting structure settled in the search for a distortion that traps a hole at a charge of 0, so a lower state at a charge of +1 may have been missed.", "The remaining notes are on the crystal's structure and ground state.", "The crystal's relaxation began in space group P-1 with 30 atoms in the primitive cell, and ended within 0.03 Å of the higher symmetry of space group P6_3/m."]}, "run_times": {"this_property": ["Our DFT code, r²SCAN single point, 2 runs (30 atoms): 16 s (24 k-points) and 48 s (112 k-points) on 16 vCPUs (Intel Xeon).", "Our DFT code, HSE06 single point with band energies (30 atoms, 16 k-points, bands at 1 k-point): 4.0 min on 16 vCPUs (Intel Xeon).", "Our DFT code, r²SCAN single point with band energies (30 atoms, 50 k-points, bands at 4 k-points): 13 s on 16 vCPUs (Intel Xeon).", "Our DFT code, r²SCAN DFPT Γ-point phonons, permittivity and Born charges with their ground state (30 atoms, 24 k-points, 32-point k-mesh for the field's response in a reduced basis): 37 min on 16 vCPUs (Intel Xeon).", "pydefect, finite-size charge corrections, 2 runs: 4 s each on 4 vCPUs (AMD EPYC).", "Its runs, timed or not, include those on the perfect crystal, and any on an element, but not those behind its hull of competing phases."]}}